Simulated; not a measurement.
{"formula": "LaB2C2", "space_group": "P4/mbm", "property": "surface energy and work function", "of": {"face": "(0 0 1)", "terminations": ["La, with B2C2 at 2.00 Å beneath it as cut", "B2C2, with La at 2.00 Å beneath it as cut"]}, "method": {"name": "r²SCAN on a slab", "program": "dft", "known_error": "In our r²SCAN tests, work functions were 0.2 eV too low on average and up to 0.7 (37 faces of 16 crystals), and five elements' mean surface energies within 21% of measurement; compounds' are untested."}, "notes": ["Those differ slightly, which adds to the error of any difference between the runs, and can by itself fail a check.", "The surface stress is rough: in our test on one face of a metal, it went from 0.8 to 1.9 N/m with the mesh and the thickness.", "The cut breaks 27.5 La–B (2.89 Å) and 27.5 La–C (2.84 Å) bonds per nm², for the two new faces together.", "The slab's two sides differ, so its energy and stress are their means, and any pair of numbers is in the order of the terminations.", "The slab is bare and stoichiometric. A learned potential (PET-OMat) chose its cut and starting positions, from which r²SCAN relaxed it, with its middle held. A reconstruction may have been missed, and no other thickness was tried."], "structure": {"cell": {"a": 5.39, "c": 4}, "sites": [["La", "2a", 0, 0, 0], ["B", "4h", 0.1379, 0.6379, 0.5], ["C", "4h", 0.339, 0.839, 0.5]], "relaxed_in": "r²SCAN", "starting_structure": "a measured one from the Crystallography Open Database", "slab": {"atoms": 30, "thickness_A": 12.0, "surface_cell": {"a": 5.39, "b": 5.39, "gamma": 90.0}}}, "values": {"mean_surface_energy_J_per_m2": 1.79, "work_function_eV": [3.38, 5.79], "mean_tensile_surface_stress_averaged_over_directions_N_per_m": 1.2, "outer_atoms_move_out_from_slab_middle_A": [{"La": -0.08}, {"B": 0.01, "C": -0.12}]}, "ground_state": {"method": "r²SCAN", "program": "dft", "energy_above_hull_meV_per_atom": 0, "magnetic_order": "none"}, "notes_on_the_results": {"notes": ["Another cut of this face gives 1.5 J/m²."]}, "run_times": {"this_property": ["The learned potential PET-OMat, first guess at the structure, which DFT may not use (10 atoms): 8 s on 4 vCPUs (Intel Xeon).", "The learned potential PET-OMat, screening and relaxations of candidate slabs, 3 runs (at most 112 atoms): from 2.0 min (1 face) to 7.8 min (12 faces) on 16 vCPUs (AMD EPYC), summing to 12 min.", "r²SCAN relaxation in a fixed cell, 6 runs (cell with vacuum): from 17 s (30 atoms, 49 k-points, 5 steps) to 95 s (80 atoms, 21 k-points, 7 steps) on 16 vCPUs (AMD EPYC), summing to 5.7 min.", "r²SCAN single point, 10 runs: from 8 s (10 atoms, 2,057 k-points) to 1.8 min (80 atoms, 55 k-points, cell with vacuum) on 16 vCPUs (AMD EPYC), summing to 6.8 min.", "r²SCAN single point (30 atoms, 121 k-points, cell with vacuum): 40 s on 16 vCPUs (AMD EPYC).", "Together these used 6.8 vCPU-hours.", "These runs were for 6 cuts of its faces together."]}}